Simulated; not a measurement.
{"series": "β-Hydride elimination from X in VX4, in the gas", "what_changes": "the ligand X", "about": "These values are gathered from the members' own records, and the series may have further members that aren't given here. A pair of members is compared in the methods that have both. The methods disagree on it if two put it in opposite orders, each by more than any stated margin, and it's otherwise too close to tell if one is within that margin. Signs are counted likewise. A percentage is null where the mean size is within the margin. Agreement between methods doesn't show that they're right.", "quantities": [{"quantity": "the reaction's enthalpy at 298 K, in kJ/mol", "methods_and_checks": ["Single points, in Gaussian bases, on PBE0-D3(BJ) structures, with shared vibrational and spin–orbit terms. CCSD(T) is in a triple-zeta basis, with MP2's correction to quadruple zeta. A member may never have been made. The check that follows covers only the members that are marked as within it. On 16 measured enthalpies of reductive elimination (of H2, CH4, SiH4 or a halogen, mostly from groups 13 and 14), ωB97M-V is off by a mean of 11 kJ/mol (3.7%), and passes the marks that were set beforehand."], "members": [{"member": "VEt4 (X = Et)", "ωB97M-V": 130.1, "PBE0-D3(BJ)": 148.1, "r²SCAN-D4": 141.6, "ωB97M(2)": 135.0, "CCSD(T)": 132.0}, {"member": "V(nPr)4 (X = nPr, propyl)", "ωB97M-V": 120.3, "PBE0-D3(BJ)": 135.3, "r²SCAN-D4": 128.6, "ωB97M(2)": 125.9}, {"member": "V(iPr)4 (X = iPr, isopropyl)", "ωB97M-V": 109.7, "PBE0-D3(BJ)": 124.8, "r²SCAN-D4": 115.6, "ωB97M(2)": 111.6}, {"member": "V(iBu)4 (X = iBu, isobutyl)", "ωB97M-V": 104.3, "PBE0-D3(BJ)": 115.8, "r²SCAN-D4": 106.7, "ωB97M(2)": 103.7}, {"member": "V(tBu)4 (X = tBu, tert-butyl)", "ωB97M-V": 78.4, "PBE0-D3(BJ)": 87.5, "r²SCAN-D4": 77.4, "ωB97M(2)": 75.4}, {"member": "V(vinyl)4 (X = vinyl, vinyl)", "ωB97M-V": 170.4, "PBE0-D3(BJ)": 194.5, "r²SCAN-D4": 184.5, "ωB97M(2)": 152.5, "CCSD(T)": 159.5}, {"member": "V(NHMe)4 (X = NHMe, methylamido)", "ωB97M-V": 196.2, "PBE0-D3(BJ)": 214.3, "r²SCAN-D4": 215.5, "ωB97M(2)": 204.5, "CCSD(T)": 204.7}, {"member": "V(NMe2)4 (X = NMe2, dimethylamido)", "ωB97M-V": 187.7, "PBE0-D3(BJ)": 203.1, "r²SCAN-D4": 201.1, "ωB97M(2)": 196.8}, {"member": "V(NEtMe)4 (X = NEtMe, ethylmethylamido)", "ωB97M-V": 168.5, "PBE0-D3(BJ)": 181.6, "r²SCAN-D4": 177.8, "ωB97M(2)": 177.9}, {"member": "V(NEt2)4 (X = NEt2, diethylamido)", "ωB97M-V": 172.5, "PBE0-D3(BJ)": 186.1, "r²SCAN-D4": 180.2, "ωB97M(2)": 177.3}, {"member": "V(NiPr2)4 (X = NiPr2, diisopropylamido)", "ωB97M-V": 96.1, "PBE0-D3(BJ)": 103.0, "r²SCAN-D4": 95.6, "ωB97M(2)": 103.6}, {"member": "V(OMe)4 (X = OMe, methoxo)", "ωB97M-V": 215.2, "PBE0-D3(BJ)": 231.1, "r²SCAN-D4": 240.0, "ωB97M(2)": 222.5, "CCSD(T)": 221.6}, {"member": "V(OEt)4 (X = OEt, ethoxo)", "ωB97M-V": 189.0, "PBE0-D3(BJ)": 201.9, "r²SCAN-D4": 208.8, "ωB97M(2)": 199.1}, {"member": "V(OiPr)4 (X = OiPr, isopropoxo)", "ωB97M-V": 179.4, "PBE0-D3(BJ)": 191.4, "r²SCAN-D4": 196.2, "ωB97M(2)": 191.3}], "agreement": {"margin": 4.0, "all methods": {"on_each_member's_sign": {"agree": 14, "disagree": 0}, "on_each_pair's_order": {"agree": 85, "disagree": 2, "too_close_to_tell": 4}}, "PBE0-D3(BJ) against ωB97M-V": {"on_each_member's_sign": {"agree": 14, "disagree": 0}, "on_each_pair's_order": {"agree": 86, "disagree": 0, "too_close_to_tell": 5}, "mean_difference": 14.3, "mean_absolute_difference_as_percent_of_the_mean_size": 9.5, "mean_absolute_difference_in_changes_between_members_as_percent_of_their_mean_size": 9.3}, "r²SCAN-D4 against ωB97M-V": {"on_each_member's_sign": {"agree": 14, "disagree": 0}, "on_each_pair's_order": {"agree": 87, "disagree": 0, "too_close_to_tell": 4}, "mean_difference": 10.8, "mean_absolute_difference_as_percent_of_the_mean_size": 7.3, "mean_absolute_difference_in_changes_between_members_as_percent_of_their_mean_size": 18.1}, "ωB97M(2) against ωB97M-V": {"on_each_member's_sign": {"agree": 14, "disagree": 0}, "on_each_pair's_order": {"agree": 86, "disagree": 0, "too_close_to_tell": 5}, "mean_difference": 4.24, "mean_absolute_difference_as_percent_of_the_mean_size": 4.8, "mean_absolute_difference_in_changes_between_members_as_percent_of_their_mean_size": 15.2}, "CCSD(T) against ωB97M-V": {"on_each_member's_sign": {"agree": 4, "disagree": 0}, "on_each_pair's_order": {"agree": 6, "disagree": 0}, "mean_difference": 1.48, "mean_absolute_difference_as_percent_of_the_mean_size": 3.9, "mean_absolute_difference_in_changes_between_members_as_percent_of_their_mean_size": 22.3}}}, {"quantity": "the saddle point's enthalpy over the separate reactants at 298 K, in kJ/mol", "methods_and_checks": ["Single points, in Gaussian bases, on PBE0-D3(BJ) structures, with shared vibrational and spin–orbit terms. CCSD(T) is in a triple-zeta basis, with MP2's correction to quadruple zeta. A member may never have been made. The check that follows covers only the members that are marked as within it. A check on 9 measured activation energies (of β-hydride elimination from alkyls of B, Al and Ga, and of the decay of SiH4, Si2H6 and GeH4) missed its marks, as only 5 gave a saddle in PBE0. With ωB97M-V added for such saddles, 9 of the same cases give one, and ωB97M-V is off by a mean of 10 kJ/mol (6.3%), and most on Si2H6, whose saddle lies under its products. Its changes between like molecules are 83% off, and too few are clear for a verdict."], "members": [{"member": "V(tBu)4 (X = tBu, tert-butyl)", "ωB97M-V": 133.1, "PBE0-D3(BJ)": 141.1, "r²SCAN-D4": 136.6, "ωB97M(2)": 121.8}, {"member": "V(NHMe)4 (X = NHMe, methylamido)", "note": "In enthalpy the saddle lies below the separate products, so parting those takes more than this barrier.", "ωB97M-V": 182.1, "PBE0-D3(BJ)": 199.5, "r²SCAN-D4": 191.5, "ωB97M(2)": 180.4, "CCSD(T)": 177.9}, {"member": "V(NMe2)4 (X = NMe2, dimethylamido)", "ωB97M-V": 202.7, "PBE0-D3(BJ)": 211.6, "r²SCAN-D4": 200.4, "ωB97M(2)": 197.1}, {"member": "V(NEtMe)4 (X = NEtMe, ethylmethylamido)", "ωB97M-V": 192.8, "PBE0-D3(BJ)": 203.9, "r²SCAN-D4": 192.3, "ωB97M(2)": 188.3}, {"member": "V(NEt2)4 (X = NEt2, diethylamido)", "ωB97M-V": 196.0, "PBE0-D3(BJ)": 206.1, "r²SCAN-D4": 194.3, "ωB97M(2)": 192.6}, {"member": "V(NiPr2)4 (X = NiPr2, diisopropylamido)", "ωB97M-V": 202.5, "PBE0-D3(BJ)": 202.0, "r²SCAN-D4": 190.8, "ωB97M(2)": 198.6}, {"member": "V(OMe)4 (X = OMe, methoxo)", "note": "In enthalpy the saddle lies below the separate products, so parting those takes more than this barrier.", "ωB97M-V": 214.5, "PBE0-D3(BJ)": 226.0, "r²SCAN-D4": 223.4, "ωB97M(2)": 217.8, "CCSD(T)": 217.7}, {"member": "V(OEt)4 (X = OEt, ethoxo)", "ωB97M-V": 193.4, "PBE0-D3(BJ)": 202.2, "r²SCAN-D4": 193.5, "ωB97M(2)": 197.1}, {"member": "V(OiPr)4 (X = OiPr, isopropoxo)", "note": "In enthalpy the saddle lies below the separate products, so parting those takes more than this barrier.", "ωB97M-V": 174.5, "PBE0-D3(BJ)": 188.0, "r²SCAN-D4": 181.1, "ωB97M(2)": 182.1}], "agreement": {"margin": 4.0, "all methods": {"on_each_member's_sign": {"agree": 9, "disagree": 0}, "on_each_pair's_order": {"agree": 23, "disagree": 1, "too_close_to_tell": 12}}, "PBE0-D3(BJ) against ωB97M-V": {"on_each_member's_sign": {"agree": 9, "disagree": 0}, "on_each_pair's_order": {"agree": 27, "disagree": 1, "too_close_to_tell": 8}, "mean_difference": 9.87, "mean_absolute_difference_as_percent_of_the_mean_size": 5.3, "mean_absolute_difference_in_changes_between_members_as_percent_of_their_mean_size": 21.1}, "r²SCAN-D4 against ωB97M-V": {"on_each_member's_sign": {"agree": 9, "disagree": 0}, "on_each_pair's_order": {"agree": 25, "disagree": 0, "too_close_to_tell": 11}, "mean_difference": 1.37, "mean_absolute_difference_as_percent_of_the_mean_size": 2.6, "mean_absolute_difference_in_changes_between_members_as_percent_of_their_mean_size": 30.5}, "ωB97M(2) against ωB97M-V": {"on_each_member's_sign": {"agree": 9, "disagree": 0}, "on_each_pair's_order": {"agree": 29, "disagree": 0, "too_close_to_tell": 7}, "mean_difference": -1.76, "mean_absolute_difference_as_percent_of_the_mean_size": 2.7, "mean_absolute_difference_in_changes_between_members_as_percent_of_their_mean_size": 26.7}, "CCSD(T) against ωB97M-V": {"on_each_member's_sign": {"agree": 2, "disagree": 0}, "on_each_pair's_order": {"agree": 1, "disagree": 0}, "mean_difference": -0.5, "mean_absolute_difference_as_percent_of_the_mean_size": 1.9, "mean_absolute_difference_in_changes_between_members_as_percent_of_their_mean_size": 22.8}}}]}